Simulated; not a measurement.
{"formula": "Sr5Ti5O13", "space_group": "P-1", "property": "relaxed structure and formation energy", "method": {"name": "r²SCAN+U (U = 1.4 eV on Ti)", "program": "dft", "known_error": "On oxides and halides with a U in our tests, it missed measured formation enthalpies by 0.03 eV per atom and volumes by 1% on average. Its competing phases and elements may have used any of our builds. Put on one zero, their energies agreed within 0.13 meV per atom in nine of ten, but about one magnetic run in fifty ended in another state."}, "notes": ["A learned potential took the relaxation's first steps, and DFT finished it. No distortion of lower symmetry was looked for, except any that an order of spins or orbitals brings, so the crystal may be unstable against one.", "The hull is built from a list of measured and predicted phases of these elements, in the same method. Most of those were relaxed by a learned potential and then loosely by DFT, which in a few left the potential's cell as it was.", "The energies of the metals with a U, and of O₂, F₂ and Cl₂, each have a shift that is fitted to measured formation enthalpies.", "A label such as Sr1 counts that element's sites, in the structure's order.", "The formation energy is relative to fcc Sr (ferromagnetic in r²SCAN, unlike the real metal; the moments lower that metal by about 8 meV per Sr atom), Ti's fitted energy and O₂'s fitted energy.", "Our list of phases has no other structure of this formula, so none was compared.", "Its gap is called direct or indirect in the zone of the magnetic cell, which is twice as large as the crystal's primitive cell and folds its bands.", "In our tests on six oxides and oxyhalides of Ti or V with one d electron, the gap in r²SCAN with a U was 0.1 to 0.7 eV too narrow in three, but about 0.8 too wide in the three whose measured gaps are only 0.1 to 0.2 eV.", "r²SCAN+U can choose the wrong magnetic order, or give one to a crystal that really has none.", "A U can give moments to a compound with one d electron that really has none, as it does the metal SrVO₃, and VO₂, whose ions really pair."], "caution": "Some of these results are doubtful; see the notes after them.", "structure": {"cell": {"a": 5.581, "b": 6.809, "c": 8.735, "alpha": 76.15, "beta": 71.01, "gamma": 90.85}, "sites": [["Sr", "1a", 0, 0, 0], ["Sr", "2i", 0.2012, 0.8026, 0.6022], ["Sr", "2i", 0.4007, 0.5832, 0.1992], ["Ti", "1c", 0, 0.5, 0], ["Ti", "2i", 0.207, 0.2916, 0.6072], ["Ti", "2i", 0.3953, 0.0988, 0.1952], ["O", "1h", 0.5, 0.5, 0.5], ["O", "2i", 0.0959, 0.4356, 0.7808], ["O", "2i", 0.1243, 0.8724, 0.2913], ["O", "2i", 0.1952, 0.289, 0.0804], ["O", "2i", 0.2679, 0.2133, 0.4014], ["O", "2i", 0.3035, 0.7034, 0.9163], ["O", "2i", 0.38, 0.0973, 0.7026]], "relaxed_in": "r²SCAN+U (U = 1.4 eV on Ti)", "before_relaxation": {"source": "a calculated one from the Materials Project", "space_group": "P-1", "cell": {"a": 5.601, "b": 6.85, "c": 8.821, "alpha": 75.12, "beta": 71.57, "gamma": 89.9}, "sites": [["Sr", "1a", 0, 0, 0], ["Sr", "2i", 0.2032, 0.7987, 0.6035], ["Sr", "2i", 0.4013, 0.5975, 0.1944], ["Ti", "1c", 0, 0.5, 0], ["Ti", "2i", 0.2073, 0.2934, 0.6111], ["Ti", "2i", 0.3889, 0.1073, 0.2081], ["O", "1h", 0.5, 0.5, 0.5], ["O", "2i", 0.0894, 0.4314, 0.784], ["O", "2i", 0.1153, 0.8825, 0.2931], ["O", "2i", 0.204, 0.2818, 0.0831], ["O", "2i", 0.2816, 0.2056, 0.4016], ["O", "2i", 0.3057, 0.7044, 0.9093], ["O", "2i", 0.3918, 0.0974, 0.7104]]}}, "values": {"formation_energy_eV_per_atom": -3.221, "energy_above_hull_meV_per_atom": 62, "band_gap_eV": 0.25, "gap_is_direct": false, "least_direct_gap_eV": 0.42, "density_g_per_cm3": 4.85, "volume_Å3_per_atom": 13.18, "magnetic_order": "antiferromagnetic", "kind_of_order_is_decided_in_this_method": true, "net_moment_μB_per_formula_unit": 0.0, "dimensions_of_bonding": 3, "is_polar": false, "nearest_neighbours_Å": {"Ti–O": 1.85, "Sr–O": 2.55}, "neighbours": {"Sr1 and Sr3": "10 O at 2.58 to 3.05 Å", "Sr2": "11 O at 2.55 to 3.01 Å", "Ti1": "6 O (2 at 1.95, 2 at 1.97 and 2 at 1.99 Å) [TiO₆ octahedron]", "Ti2": "5 O at 1.85 to 1.97 Å [TiO₅ square pyramid]", "Ti3": "5 O at 1.96 to 2.09 Å [TiO₅ square pyramid]", "O1, O2, O3, O4, O5 and O6": "2 Ti at 1.92 to 2.05 Å (162 to 180° apart) and 4 Sr at 2.55 to 3.05 Å", "O7": "2 Ti at 1.85 and 2.09 Å (174° apart) and 4 Sr at 2.67 to 2.91 Å"}, "shortest_distances_of_other_pairs_Å": {"Sr–Ti": 3.31, "Sr–Sr": 3.75, "Ti–Ti": 3.8}, "lowest_mixture_of_other_formulas": [{"formula": "Sr4Ti3O10", "space_group": "I4/mmm", "share_of_atoms": 0.739, "formation_energy_eV_per_atom": -3.425, "structure_is_from": "the Materials Project"}, {"formula": "SrTiO3", "space_group": "I4/mcm", "share_of_atoms": 0.217, "formation_energy_eV_per_atom": -3.459, "structure_is_from": "the Materials Project"}, {"formula": "Ti", "share_of_atoms": 0.043}], "energy_above_that_mixture_meV_per_atom": 62}, "notes_on_the_results": {"notes": ["Through their 10 O, Sr1 and Sr3 each share faces with 6 Sr and 4 Ti, edges with 4 Ti, and corners with 10 Sr. Through its 11 O, Sr2 shares faces with 6 Sr and 6 Ti, edges with 2 Ti, and corners with 11 Sr. Through its 6 O, Ti1 shares faces with 8 Sr, and corners with 6 Ti (Ti–O–Ti 162 to 173°). Through their 5 O, Ti2 and Ti3 each share faces with 4 Sr, edges with 4 Sr, and corners with 5 Ti (Ti–O–Ti 162 to 180°).", "The lowest calculated mixture of competing phases rests on the fitted energy of Ti, with which that metal's compounds are usually off by 0.1 eV for each of its atoms, and seldom by over 0.3. Alloys and other metal-rich compounds of Ti are left out in r²SCAN+U, and one of them might lower the mixture.", "Occupations of the d shells' natural orbitals, out of 1 for each spin, with U = 1.4 eV on Ti: Ti1, majority 0.31, 0.28, 0.26, 0.17 × 2 and minority 0.28, 0.27, 0.18, 0.17, 0.16; Ti2, majority 0.43, 0.29, 0.25, 0.17 × 2 and minority 0.28, 0.24, 0.18, 0.17 × 2; Ti3, majority 0.91, 0.36, 0.24, 0.14, 0.13 and minority 0.22, 0.15, 0.13, 0.12, 0.08.", "The electrons with a U may settle in several states, and this is the lowest that a search found in this cell."]}, "run_times": {"relaxation_and_ground_state": ["The learned potential PET-MAD, first guess at the structure, which DFT may not use (23 atoms): 16 s on 4 vCPUs (AMD EPYC).", "r²SCAN+U single point, 23 runs: from 10 s (46 atoms, 12 k-points, spin-polarised, light settings) to 2.0 min (23 atoms, 320 k-points, spin-polarised) on 16 vCPUs, summing to 14 min.", "r²SCAN+U search for the lowest filling of the orbitals (23 atoms, 12 k-points, spin-polarised, light settings): 7.7 min on 4 vCPUs (AMD EPYC).", "r²SCAN+U search for the lowest filling of the orbitals (46 atoms, 8 k-points, spin-polarised, light settings): 17 s on 16 vCPUs (AMD EPYC).", "r²SCAN+U relaxation, 4 runs (23 atoms): from 37 s (72 k-points, spin-polarised, 7 steps) to 1.7 min (144 k-points, spin-polarised, 10 steps) on 16 vCPUs (AMD EPYC), summing to 4.8 min.", "r²SCAN+U single point with band energies, 2 runs (46 atoms, 72 k-points, spin-polarised): 89 s (bands at 52 k-points) and 2.6 min (bands at 124 k-points) on 16 vCPUs (AMD EPYC).", "Together these used 6.6 vCPU-hours."]}}